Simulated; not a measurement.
{"formula": "LaMn2As2", "space_group": "I4/mmm", "property": "Bader charges", "method": {"name": "r²SCAN, with Bader's analysis of the density", "program": "our DFT code", "known_error": "In our tests on over 100 crystals, our DFT code's and VASP's mean charges of an element differed by 0.01 e in the median, and by about 0.3 e at most, in perchlorates, where our DFT code's match a calculation with all the electrons."}, "notes": ["A Bader charge is not an oxidation state: in a salt it's usually smaller, and in an alloy it also counts how the atoms share the space.", "Our own script averages the atoms' charges, and gives any maximum of the density on a bond between two like atoms of a non-metal or metalloid to those atoms.", "Electrons between the atoms, as in an electride, count as an atom's unless the density has a maximum there.", "The remaining notes are on the crystal's structure and ground state.", "r²SCAN can give a metal moments that are too large, or that the real one lacks, and can choose the wrong order.", "r²SCAN's large moments on Mn made several metals' volumes over 5% too large in our tests."], "values": {"mean_charges_e": {"La": 1.5, "Mn": 0.68, "As": -1.43}, "mean_basin_volumes_Å3": {"La": 23.7, "Mn": 13.4, "As": 26.0}}, "structure": {"cell": {"a": 3.995, "c": 12.84}, "sites": [["La", "2a", 0, 0, 0], ["Mn", "4d", 0, 0.5, 0.25], ["As", "4e", 0, 0, 0.371]], "relaxed_in": "r²SCAN", "starting_structure": "a calculated one from the Alexandria database"}, "ground_state": {"method": "r²SCAN", "program": "our DFT code", "energy_above_hull_meV_per_atom": 52, "magnetic_order": "antiferromagnetic"}, "notes_on_the_results": {"notes": ["The remaining notes are on the crystal's structure and ground state.", "The crystal lies 52 meV per atom above another structure of this formula, one from our own calculations in space group P-3m1."]}, "run_times": {"this_property": ["Our DFT code, r²SCAN single point with Bader charges (10 atoms, 486 k-points, spin-polarised): 17 s on 16 vCPUs (AMD EPYC)."]}}